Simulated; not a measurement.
{"formula": "La5AgSe8", "space_group": "I-4", "property": "infrared spectrum", "method": {"name": "r²SCAN+rVV10, from the harmonic vibrations at Γ and the Born charges, with the response to a field in r²SCAN", "program": "dft", "known_error": "In our tests of r²SCAN on 200 measured infrared and Raman lines of 41 crystals, half of the frequencies were within 1.6% and nine in ten within 7%, soft ones worst, but no intensity was compared with a measurement."}, "notes": ["By symmetry, the optical modes are 9A, seen in Raman spectra alone; and 10B + 10E, seen in both Raman and infrared spectra.", "Only a few kinds of bond are examined in naming a mode's motion, so it may also stretch others.", "The lines are at their harmonic, transverse frequencies. Stability away from Γ wasn't calculated. Intensities are areas, averaged over directions and for a mole of the formula as it's written. A relative one has the largest as 100, and is null where symmetry forbids the line. Brackets give the direction of the field that is absorbed. Only the main shares of the kinetic energy are given.", "The remaining notes are on the crystal's structure and ground state.", "r²SCAN+rVV10 puts Cu's and Ag's filled d levels too high, so such a compound's gap is typically 0.6 to 1.1 eV too narrow, and can close."], "caution": "Some of these results are doubtful; see the notes after them.", "structure": {"cell": {"a": 8.982, "c": 9.111}, "sites": [["Ag", "2a", 0, 0, 0], ["La", "2c", 0, 0.5, 0.25], ["La", "8g", 0.1303, 0.251, 0.6317], ["Se", "8g", 0.0684, 0.3176, 0.955], ["Se", "8g", 0.0777, 0.1806, 0.3138]], "relaxed_in": "r²SCAN+rVV10", "starting_structure": "a calculated one from the Materials Project"}, "values": {"infrared_active_lines": 20, "strongest_line_cm-1": 131, "its_intensity_km_per_mol": 894, "total_intensity_km_per_mol": 4327, "highest_polar_longitudinal_frequency_cm-1": 209, "lines": [{"frequency_cm-1": 11, "symmetry": "B (∥ c)", "relative_intensity": 2, "raman_active": true, "kinetic_energy": "Ag 91%", "motion": "stretches Ag–Se"}, {"frequency_cm-1": 40, "symmetry": "E (⊥ c)", "relative_intensity": 5, "raman_active": true, "kinetic_energy": "Ag 89%", "motion": "stretches Ag–Se"}, {"frequency_cm-1": 71, "symmetry": "A", "relative_intensity": null, "raman_active": true, "kinetic_energy": "La 67%, Se 33%"}, {"frequency_cm-1": 74, "symmetry": "B (∥ c)", "relative_intensity": 0, "raman_active": true, "kinetic_energy": "La 51%, Se 49%"}, {"frequency_cm-1": 76, "symmetry": "E (⊥ c)", "relative_intensity": 23, "raman_active": true, "kinetic_energy": "Se 71%, La 26%"}, {"frequency_cm-1": 76, "symmetry": "A", "relative_intensity": null, "raman_active": true, "kinetic_energy": "La 79%, Se 21%"}, {"frequency_cm-1": 83, "symmetry": "E (⊥ c)", "relative_intensity": 10, "raman_active": true, "kinetic_energy": "La 65%, Se 35%"}, {"frequency_cm-1": 88, "symmetry": "B (∥ c)", "relative_intensity": 1, "raman_active": true, "kinetic_energy": "Se 55%, La 45%"}, {"frequency_cm-1": 96, "symmetry": "B (∥ c)", "relative_intensity": 0, "raman_active": true, "kinetic_energy": "La 90%"}, {"frequency_cm-1": 100, "symmetry": "E (⊥ c)", "relative_intensity": 25, "raman_active": true, "kinetic_energy": "Se 59%, La 41%"}, {"frequency_cm-1": 105, "symmetry": "A", "relative_intensity": null, "raman_active": true, "kinetic_energy": "Se 58%, La 42%"}, {"frequency_cm-1": 109, "symmetry": "E (⊥ c)", "relative_intensity": 20, "raman_active": true, "kinetic_energy": "Se 64%, La 36%"}, {"frequency_cm-1": 113, "symmetry": "A", "relative_intensity": null, "raman_active": true, "kinetic_energy": "Se 82%, La 18%"}, {"frequency_cm-1": 114, "symmetry": "B (∥ c)", "relative_intensity": 35, "raman_active": true, "kinetic_energy": "La 56%, Se 44%"}, {"frequency_cm-1": 123, "symmetry": "A", "relative_intensity": null, "raman_active": true, "kinetic_energy": "Se 72%, La 28%"}, {"frequency_cm-1": 131, "symmetry": "E (⊥ c)", "relative_intensity": 100, "raman_active": true, "kinetic_energy": "Se 61%, La 38%", "motion": "stretches La–Se"}, {"frequency_cm-1": 138, "symmetry": "B (∥ c)", "relative_intensity": 49, "raman_active": true, "kinetic_energy": "Se 70%, La 30%", "motion": "stretches La–Se"}, {"frequency_cm-1": 144, "symmetry": "E (⊥ c)", "relative_intensity": 27, "raman_active": true, "kinetic_energy": "Se 64%, La 36%", "motion": "stretches La–Se"}, {"frequency_cm-1": 149, "symmetry": "B (∥ c)", "relative_intensity": 3, "raman_active": true, "kinetic_energy": "Se 95%", "motion": "stretches La–Se"}, {"frequency_cm-1": 150, "symmetry": "E (⊥ c)", "relative_intensity": 47, "raman_active": true, "kinetic_energy": "Se 67%, La 33%", "motion": "stretches La–Se"}, {"frequency_cm-1": 151, "symmetry": "A", "relative_intensity": null, "raman_active": true, "kinetic_energy": "Se 78%, La 22%", "motion": "stretches La–Se"}, {"frequency_cm-1": 153, "symmetry": "B (∥ c)", "relative_intensity": 68, "raman_active": true, "kinetic_energy": "La 57%, Se 43%", "motion": "stretches La–Se"}, {"frequency_cm-1": 158, "symmetry": "B (∥ c)", "relative_intensity": 3, "raman_active": true, "kinetic_energy": "Se 89%", "motion": "stretches La–Se"}, {"frequency_cm-1": 160, "symmetry": "E (⊥ c)", "relative_intensity": 57, "raman_active": true, "kinetic_energy": "La 63%, Se 37%", "motion": "stretches La–Se"}, {"frequency_cm-1": 161, "symmetry": "A", "relative_intensity": null, "raman_active": true, "kinetic_energy": "Se 67%, La 33%", "motion": "stretches La–Se"}, {"frequency_cm-1": 163, "symmetry": "A", "relative_intensity": null, "raman_active": true, "kinetic_energy": "Se 90%", "motion": "stretches La–Se"}, {"frequency_cm-1": 173, "symmetry": "A", "relative_intensity": null, "raman_active": true, "kinetic_energy": "Se 99%", "motion": "stretches La–Se"}, {"frequency_cm-1": 178, "symmetry": "E (⊥ c)", "relative_intensity": 8, "raman_active": true, "kinetic_energy": "Se 94%", "motion": "stretches La–Se"}, {"frequency_cm-1": 179, "symmetry": "B (∥ c)", "relative_intensity": 0, "raman_active": true, "kinetic_energy": "Se 97%", "motion": "stretches La–Se"}]}, "ground_state": {"method": "r²SCAN+rVV10", "program": "dft", "energy_above_hull_meV_per_atom": 16, "magnetic_order": "none"}, "notes_on_the_results": {"notes": ["The Born charges, as means over directions and each element's atoms, are 1.61 for Ag, 4.18 for La and −2.81 for Se. A line's dipole needn't follow from the mean Born charges, since their principal values run from −3.40 to −2.16 for Se.", "The polar mode at 11 cm⁻¹ is so soft that a small error in the forces would move it far.", "The lowest vibration at Γ, at 11 cm⁻¹, is too near zero to tell whether the crystal would distort."]}, "run_times": {"this_property": ["r²SCAN+rVV10 finite-difference Γ-point phonons with their ground state (14 atoms, 45 k-points): 4.2 min on 16 vCPUs (AMD EPYC).", "r²SCAN DFPT permittivity and Born charges with their ground state (14 atoms, 45 k-points, further k-points of its own for the field's response): 28 s on 16 vCPUs (AMD EPYC).", "Together these used 75 vCPU-minutes."]}}